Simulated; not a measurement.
{"property": "adsorption energy", "adsorbate": "GaCl3", "adsorbate_name": "gallium trichloride", "adsorbate_formula": "Cl3Ga", "surface": "bare bixbyite In₂O₃(111)", "series": ["Adsorption of compounds of Ga on bare bixbyite In₂O₃(111), changing the ligands", "Adsorption of the compounds MCl3 on bare bixbyite In₂O₃(111), changing the central atom M", "Adsorption of GaCl3 on bare oxides, changing the oxide", "Adsorption of GaCl3 on bixbyite In₂O₃(111), changing how the surface is ended"], "definition": "The energy of the slab with one adsorbate, less those of the relaxed clean slab and the free adsorbate, so that a negative one means binding. It has no zero-point, thermal or spin–orbit term.", "method": "Plane-wave PAW DFT, with a dipole correction and Gaussian smearing of 0.01 eV, extrapolated to none. r²SCAN+rVV10 relaxed the slabs at a cutoff of 570 eV with the Γ point. rev-vdW-DF2, RPBE-D3, HSE06-D3 and ωB97M-V are self-consistent single points on those structures, at 510 eV (570 for ωB97M-V). D3 is the dftd3 library's, with zero damping for RPBE and Becke–Johnson damping for HSE06. The free adsorbate is in a box, at Γ. The DFT code's cutoffs are the middle of a smooth edge, and its single points have its search for lower electronic states. The slab's runs have no spin, and that with the adsorbate was tested for a magnetic state.", "slab": "The slab was cut from the bulk crystal, with 3 trilayers, of which the lowest is held. Its back is bare and relaxed. Its cell has 72 O and 48 In, and one adsorbate on one side, which is 0.56 per nm².", "search": "The learned potential PET-MAD with D3 and another learned potential proposed poses from 208 starts and 48 further moves. DFT took a few steps in 10 trials, and went on to relax 2. The search was for the whole molecule, and didn't look for its reactions, whose products may lie much lower. Starts were put in contact, so a barrier may lie between the gas and a structure here.", "known_errors": "Against 25 measured energies of small molecules on bare MgO, TiO₂ and ZnO, r²SCAN+rVV10 passed our check. It missed them by 0.12 eV on average (20% of their mean), always binding too strongly, and changes between like cases by 0.08 eV (23%). The other methods' errors in the energies were 9% in rev-vdW-DF2, 17% in RPBE-D3, 24% in HSE06-D3 and 19% in ωB97M-V. None of those adsorbates had Cl or Ga, so this case counts as unchecked. In 76 adsorptions of molecules on silicon and, less often, its oxide and nitride, mostly weak ones, the mean differences from our values corrected to CCSD(T) were 8% (0.05 eV) for r²SCAN+rVV10, 10% for rev-vdW-DF2, 12% for ωB97M-V, 15% for RPBE-D3 and 17% for HSE06-D3. In 70 random cases, two searches that were at least as thorough as this one differed by over 0.05 eV in five (by up to 1.2 eV, or about 50%), and in a sixth only one of them found a minimum with the molecule whole. So a lower structure is missed in a few per cent or more. In 25 cases, 1.3 to 2 times the area moved the energy by 0.02 eV on average (1%), and 0.19 at most. In 27 cases on nine crystalline faces, a slab half as thick again moved it by 0.01 eV on average (1%) and 0.08 at most, but on rutile TiO₂(110) the thickness moved it by up to 0.3 eV (12%).", "notes": ["The energies count from a single molecule, but its vapour can be largely dimers or larger clusters, from which it would bind less strongly."], "adsorption_energy_eV": {"r²SCAN+rVV10": -2.87, "rev-vdW-DF2": -2.38, "RPBE-D3": -2.22, "HSE06-D3": -2.98, "ωB97M-V": -2.93}, "agreement": "The 5 functionals agree on the sign. They span 0.76 eV, or 26% of r²SCAN+rVV10's value.", "log10_of_the_desorption_rate_per_s": {"about": "Only an estimate, which takes the binding energy for the barrier. Its prefactor of 1e16 per second is assumed, and could be off by two or three powers of ten. Each 0.1 eV of error in the energy is about another, and r²SCAN+rVV10 mostly binds too strongly, so the true rate is probably higher, and may lie outside the range. A reaction may come first.", "150 °C": {"r²SCAN+rVV10": -18, "range_over_the_functionals": [-19, -10]}, "300 °C": {"r²SCAN+rVV10": -9, "range_over_the_functionals": [-10, -4]}}, "in_r²SCAN+rVV10": {"geometry": {"about": "A bond here is a distance within 0.4 Å of the sum of two covalent radii, or 0.3 Å with H.", "binding": "Its Ga is bonded to 1 O of the surface; 1 of its Cl is bonded to 1 In of the surface.", "bonds_to_the_surface": {"adsorbate Ga (which had bonds to 3 Cl) to surface O (which had bonds to 3 In)": {"ang": [1.85], "bond_index_ICOBI": [0.62]}, "adsorbate Cl (which had bonds to 1 Ga) to surface In (which had bonds to 5 O)": {"ang": [2.72], "bond_index_ICOBI": [0.31]}}, "height_of_its_lowest_Cl_over_the_outermost_O_ang": 1.13, "its_most_changed_bonds_free_and_adsorbed_ang": {"Ga–Cl": [[2.1, 2.371], [2.1, 2.129], [2.1, 2.126]]}, "angles_free_and_adsorbed_deg": {"at its bonded Ga": [[120.0, 120.0, 120.0], [106.0, 107.6, 121.3]]}, "largest_move_in_the_slab_but_for_H_ang": {"In": 0.12}, "shortest_distance_to_its_periodic_images_ang": 11.24}, "parts_of_the_energy_eV": {"straining_the_slab": 0.46, "straining_the_adsorbate": 0.97, "joining_the_two_in_those_shapes": -4.3}, "rVV10's_term_within_the_whole_eV": -0.39, "bader_charges_e": {"net_on_the_adsorbate's_atoms": -0.11, "at_its_closest_bonds_before_and_after": {"adsorbate Ga (which had bonds to 3 Cl)": [1.61, 1.72], "surface O (which had bonds to 3 In)": [-1.24, -1.3], "adsorbate Cl (which had bonds to 1 Ga)": [-0.54, -0.66], "surface In (which had bonds to 5 O)": [1.89, 1.93]}}, "dipole_of_the_free_adsorbate_debye": 0.0, "shift_of_the_vacuum_level_on_adsorption_eV": 0.6, "vibrations": {"about": "Harmonic and unscaled. The slab is fixed but for atoms bonded to the adsorbate (unless 6.5 or more times as heavy as their partner), so some modes are partly the slab's. The zero-point change is with all of it fixed. The adsorbed list has only modes with over 12% of their kinetic energy on the adsorbate, so it may lack the Ga–O stretching against the surface, in which mostly the slab's lighter atom moves. Modes against the surface are rough, and those under 100 cm⁻¹ aren't listed.", "free_per_cm": [464, 464, 378, 138, 125, 125], "adsorbed_per_cm": [441, 389, 249, 200, 182, 171, 130, 119, 118], "change_of_zero_point_energy_on_adsorption_eV": 0.02}, "other_relaxed_structures": [{"binding": "Its Ga is bonded to 1 O of the surface; 2 of its Cl are each bonded to 1 In of the surface.", "closest_bonds": ["adsorbate Ga (which had bonds to 3 Cl) to surface O (which had bonds to 3 In), 1.85 Å", "adsorbate Cl (which had bonds to 1 Ga) to surface In (which had bonds to 5 O), 2.70 Å"], "energy_from_the_same_zero_eV": -2.81}], "structure": {"about": "In Å, from the slab's nearest atom, with z along the outward normal.", "cell_ang": [[14.324, 0.0, 0.0], [-7.162, 12.405, 0.0], [0.0, 0.0, 29.0]], "adsorbate": ["Ga 0.16 0.62 1.73", "Cl 1.42 2.51 1.06", "Cl 1.48 -0.58 2.89", "Cl -1.68 1.33 2.53"], "nearest_atoms_of_the_slab": ["O 0.00 0.00 0.00", "In 1.85 0.82 -1.04", "O 0.30 1.96 -1.96", "In -0.29 4.01 -1.37", "O 3.27 2.25 -1.76", "In -1.60 0.99 -1.27", "O 1.55 4.96 -1.51", "O -1.95 2.98 -0.63", "In 3.69 4.25 -1.19", "O -3.43 0.25 -0.50", "In 0.00 -2.04 -0.93", "O 3.67 -0.15 -0.48", "O 1.69 -3.05 -0.11"]}}, "orbital_levels_from_the_vacuum_eV": {"about": "A thin slab's edges differ from a thick crystal's, and may be those of either face. An empty level within 1.2 eV of the vacuum is left out.", "r²SCAN+rVV10": {"clean_slab_over_the_whole_zone": {"highest_filled": -6.5, "lowest_empty": -5.09}, "free_adsorbate": {"highest_filled": -8.37, "lowest_empty": -2.71}, "with_the_adsorbate_on_the_mesh": {"highest_filled": -7.12, "lowest_empty": -5.67, "shares_of_those_on_the_adsorbate": [0.0, 0.01]}}, "HSE06": {"clean_slab_over_the_whole_zone": {"highest_filled": -7.18, "lowest_empty": -4.79}, "free_adsorbate": {"highest_filled": -9.06, "lowest_empty": -2.45}, "with_the_adsorbate_on_the_mesh": {"highest_filled": -7.84, "lowest_empty": -5.4, "shares_of_those_on_the_adsorbate": [0.0, 0.01]}}}, "runs_below": "They are those on the slab with its adsorbate, and any that ran out of memory. The references' had like inputs, and are left out with their warnings. The first steps were stopped after six on purpose, which the DFT code can call a failure.", "run_times": ["relaxations with a learned potential, and not DFT (124 atoms): 23 s on one shared H100.", "search for poses with the learned potential PET-MAD-S 1.6.0 and D3 (124 atoms): 966 s on 16 vCPUs (Intel Xeon).", "r²SCAN+rVV10 first steps from several poses in the DFT code, 3 runs (124 atoms): 286 to 548 s each on 8 vCPUs (AMD EPYC, Intel Xeon).", "r²SCAN+rVV10 relaxation (124 atoms): 49 s on 8 vCPUs (AMD EPYC).", "r²SCAN+rVV10 forces at displaced structures, for vibrations, in the DFT code (124 atoms): 1,740 s on 8 vCPUs (AMD EPYC).", "r²SCAN+rVV10 single point, 2 runs (124 atoms): 121 to 296 s each on 16 vCPUs (Intel Xeon).", "rev-vdW-DF2 and RPBE single points (124 atoms): 91 s on 8 vCPUs (Intel Xeon).", "HSE06 single point (124 atoms): 821 s on 8 vCPUs (Intel Xeon).", "run in the DFT code that needed more memory: 1,042 s on 8 vCPUs (Intel Xeon).", "ωB97M-V single point (124 atoms): 801 s on 16 vCPUs (AMD EPYC)."]}